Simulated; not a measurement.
{"formula": "TiF4", "space_group": "C2/c", "property": "relaxed structure and formation energy", "method": {"name": "r²SCAN+rVV10", "program": "our DFT code", "known_error": "On crystals of molecules or chains in our tests, it missed measured formation enthalpies by 0.07 eV per atom and volumes by 3% on average; but in 131 F-rich crystals, r²SCAN+rVV10, mostly without a U, made every volume smaller than the measured one, by 6% on average. Its competing phases and elements may have used any of our builds. Put on one zero, their energies agreed within 0.13 meV per atom in nine of ten, but about one magnetic run in fifty ended in another state."}, "notes": ["A learned potential took the relaxation's first steps, and DFT finished it. No distortion of lower symmetry was looked for, except any that an order of spins or orbitals brings, so the crystal may be unstable against one.", "The hull is built from a list of measured and predicted phases of these elements, in the same method. Most of those were relaxed by a learned potential and then loosely by DFT, which in a few left the potential's cell as it was.", "In our tests the cohesive energies of 22 transition metals missed by 0.4 eV per atom on average, and a compound carries its elements' errors in proportion.", "A label such as F1 counts that element's sites, in the structure's order.", "The gap of a halide in r²SCAN+rVV10 is typically 25 to 35% too narrow, by our tests."], "caution": "Some of these results are doubtful; see the notes after them.", "structure": {"cell": {"a": 5.564, "b": 11.514, "c": 4.853, "beta": 124.2}, "sites": [["Ti", "4e", 0, 0.0907, 0.25], ["F", "8f", 0.2163, 0.0499, 0.7059], ["F", "8f", 0.252, 0.1843, 0.265]], "relaxed_in": "r²SCAN+rVV10", "before_relaxation": {"source": "a calculated one from the Alexandria database", "space_group": "C2/c", "cell": {"a": 5.749, "b": 12.007, "c": 4.98, "beta": 122.33}, "sites": [["Ti", "4e", 0, 0.0868, 0.25], ["F", "8f", 0.2071, 0.0486, 0.6904], ["F", "8f", 0.2413, 0.1792, 0.2594]]}}, "values": {"formation_energy_eV_per_atom": -3.626, "energy_above_hull_meV_per_atom": 30, "cohesive_energy_eV_per_atom": 5.32, "band_gap_eV": 5.6, "gap_is_direct": false, "least_direct_gap_eV": 5.69, "density_g_per_cm3": 3.2, "volume_Å3_per_atom": 12.86, "magnetic_order": "none", "dimensions_of_bonding": 1, "is_polar": false, "nearest_neighbours_Å": {"Ti–F": 1.74}, "neighbours": {"Ti": "6 F (2 at 1.74, 2 at 1.89 and 2 at 2.10 Å) [TiF₆ octahedron, uneven bonds, angles 73 to 103°]", "F1": "2 Ti at 1.89 and 2.10 Å (107° apart)", "F2": "1 Ti at 1.74 Å"}, "shortest_distances_of_other_pairs_Å": {"Ti–Ti": 3.2}, "lowest_mixture_of_other_formulas": [{"formula": "TiF3", "space_group": "C2/c", "share_of_atoms": 0.533, "formation_energy_eV_per_atom": -3.669, "structure_is_from": "the Materials Project"}, {"formula": "TiF6", "space_group": "C2/c", "share_of_atoms": 0.467, "formation_energy_eV_per_atom": -2.508, "structure_is_from": "the Materials Project"}], "energy_above_that_mixture_meV_per_atom": -499}, "measured": ["Measured on TiF4 (Pnma): cohesive energy 5.06 eV per atom (heats of formation).", "Measured on TiF4 (Pnma): density 2.798 g/cm³ (293.7 K).", "Measured on TiF4 (Pnma): density 2.8 g/cm³ (298 K).", "Measured on TiF4 (Pnma): formation enthalpy -1649 kJ/mol (298 K, fluorine bomb calorimetry).", "Measured on TiF4 (Pnma): formation enthalpy -1649.3 kJ/mol (298.15 K).", "Measured on TiF4 (amorphous): formation enthalpy -1649 kJ/mol."], "repeats": [{"of": "relaxation and ground state", "report": ["VASP relaxed TiF₄ again in r²SCAN+rVV10, from our DFT code's structure but with its own starting spins, with VASP's own PAW files and energies of the elements. Our DFT code's values are in brackets.", "It has space group C2/c, with a = 5.557 Å (5.564 Å), b = 11.501 Å (11.514 Å), c = 4.853 Å (4.853 Å), β = 124.18° (124.20°), and no atom shifted by more than 0.002 Å within the cell.", "Formation energy: −3.647 eV per atom (−3.626).", "Volume: 12.83 Å³ per atom (12.86).", "Gap: 5.61 eV (5.60)."], "run_times": {"this_calculation": ["The learned potential PET-OMat, finite-difference Hessian to precondition DFT's relaxation, 2 runs (10 atoms): 10 to 15 s each on 4 vCPUs (AMD EPYC)."]}}], "notes_on_the_results": {"notes": ["Through its 6 F, Ti shares edges with 2 Ti.", "The strongest bonds, judged by their lengths, form chains, and the shortest contact between those is F–F at 2.75 Å.", "The formation energy is relative to ω-Ti (lower in r²SCAN+rVV10 than its usual form) and F₂ molecules.", "The crystal lies 30 meV per atom above another structure of this formula, one from our own calculations in space group P-42_1m. That structure has a formation energy of −3.656 eV per atom and 12.2 Å³ per atom, and is listed with 10 atoms in its primitive cell. On its own mesh of k-points, that structure's gap is 5.2 eV in r²SCAN+rVV10.", "Another structure of this formula, one from the Materials Project in space group Pnma, lies 21 meV per atom below the crystal.", "No moments survive from a start with parallel spins.", "The band gap is indirect, from the zone-boundary point k = (0, 1, 0) to a point near k = (0.2, 0, 0.25). The least direct gap lies at the zone-boundary point k = (0, 1, 0). Here k is in the reciprocal axes of the conventional cell."]}, "run_times": {"relaxation_and_ground_state": ["The learned potential PET-MAD, first guess at the structure, which DFT may not use (10 atoms): 17 s on 4 vCPUs (AMD EPYC).", "Our DFT code, r²SCAN+rVV10 single point (10 atoms, 75 k-points, spin-polarised): 12 s on 4 vCPUs (AMD EPYC).", "Our DFT code, r²SCAN+rVV10 relaxation, 2 runs (10 atoms): 9 s (320 k-points, 2 steps) and 10 s (75 k-points, 9 steps) on 16 vCPUs (AMD EPYC).", "Our DFT code, r²SCAN+rVV10 single point with band energies (10 atoms, 75 k-points, bands at 157 k-points): 6 s on 16 vCPUs (AMD EPYC).", "Our DFT code, r²SCAN+rVV10 single point with band energies (10 atoms, 75 k-points, bands at 15 k-points): 7 s on 4 vCPUs (AMD EPYC).", "Together these used 9.1 vCPU-minutes."]}}